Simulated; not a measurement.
{"formula": "CaCuMnTe3", "space_group": "P2_1/m", "property": "magnetic ground state among collinear orders", "method": {"name": "r²SCAN+rVV10", "program": "dft", "known_error": "On metals of V to Ni other than oxides and halides in our tests, it told rightly whether a magnet has a net moment or is an antiferromagnet in 82 of 96, made strong magnets' net moments 14% too large on average, and gave moments to 13 of 22 that have no magnetic order. Its competing phases and elements may have used any of our builds. Put on one zero, their energies agreed within 0.13 meV per atom in nine of ten, but about one magnetic run in fifty ended in another state."}, "notes": ["The moments are spins alone, and a site's is that within a sphere whose radius is about 0.4 of its atom's shortest bond.", "A label such as Te1 counts that element's sites, in the structure's order.", "The values with spin–orbit coupling rest on a further run, with no atom moved and the spins started along c. All the others leave it out.", "The polarisation is averaged over about 0.1 eV.", "Moments that are too large can reverse the polarisation's sign, as they do in iron.", "In our tests, without rVV10, r²SCAN made most magnetic metals' net moments too large, a few by over half. A weak moment can be several times too large, and even a large one may not be real."], "caution": "Some of these results are doubtful; see the notes after them.", "structure": {"cell": {"a": 7.545, "b": 4.068, "c": 10.189, "beta": 102.44}, "sites": [["Ca", "2e", 0.2412, 0.25, 0.3101], ["Cu", "2e", 0.0642, 0.25, 0.5819], ["Mn", "2e", 0.6776, 0.25, 0.1561], ["Te", "2e", 0.0699, 0.25, 0.8414], ["Te", "2e", 0.5837, 0.25, 0.8638], ["Te", "2e", 0.7242, 0.25, 0.4467]], "relaxed_in": "r²SCAN+rVV10", "starting_structure": "a calculated one from the Open Quantum Materials Database"}, "values": {"magnetic_order": "ferromagnetic", "kind_of_order_is_decided_in_this_method": false, "net_moment_μB_per_formula_unit": 4.16, "magnetisation_T": 0.32, "site_moments_μB": {"Mn": 4.19, "Te1": -0.08, "Te2": -0.08}, "spin_polarisation_at_fermi_level_percent": 62, "with_spin_orbit": {"sizes_of_spin_moments_μB": {"Mn": 4.2}, "net_spin_moment_μB_per_formula_unit": 4.19}, "without_it_on_the_same_k_points": {"sizes_of_spin_moments_μB": {"Mn": 4.19}, "net_spin_moment_μB_per_formula_unit": 4.1}, "list_of_orders": [{"order": "parallel spins", "energy_meV_per_magnetic_atom": 0}, {"order": "spins opposed in none of the Mn–Mn pairs at 4.07 Å, none at 4.22 Å, none at 6.68 Å and all at 7.89 Å", "energy_meV_per_magnetic_atom": 2.7}, {"order": "spins opposed in none of the Mn–Mn pairs at 4.07 Å, all at 4.22 Å, all at 6.68 Å and none at 7.89 Å", "energy_meV_per_magnetic_atom": 14.3}, {"order": "spins opposed in none of the Mn–Mn pairs at 4.07 Å, all at 4.22 Å, all at 6.68 Å and all at 7.89 Å", "energy_meV_per_magnetic_atom": 15.7}, {"order": "spins opposed in all of the Mn–Mn pairs at 4.07 Å, half at 4.22 Å, half at 6.68 Å and half at 7.89 Å", "energy_meV_per_magnetic_atom": 32}]}, "ground_state": {"method": "r²SCAN+rVV10", "program": "dft", "energy_above_hull_meV_per_atom": 82}, "notes_on_the_results": {"notes": ["By their coarse meshes of k-points, the list's energies can be several meV off.", "The magnetic order is undecided, since the lowest states are too close to rank with confidence. One of them has opposed spins and no net moment, and the values are for another.", "This is the lowest state found from ten collinear starts. The list's distances and energies, per Mn, are from rougher runs with fewer k-points, on the structure relaxed from parallel spins. With the two compared states relaxed and with the full k-points, the best other state lies 1.7 meV per Mn higher. The list leaves out further states, from +26 up."]}}